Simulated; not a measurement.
{"formula": "La2FeCo2", "space_group": "Immm", "property": "Bader charges", "method": {"name": "r²SCAN, with Bader's analysis of the density", "program": "our DFT code", "known_error": "In our tests on over 100 crystals, our DFT code's and VASP's mean charges of an element differed by 0.01 e in the median, and by about 0.3 e at most, in perchlorates, where our DFT code's match a calculation with all the electrons."}, "notes": ["A Bader charge is not an oxidation state: in a salt it's usually smaller, and in an alloy it also counts how the atoms share the space.", "Our own script averages the atoms' charges, and gives any maximum of the density on a bond between two like atoms of a non-metal or metalloid to those atoms.", "Electrons between the atoms, as in an electride, count as an atom's unless the density has a maximum there.", "The remaining notes are on the crystal's structure and ground state.", "r²SCAN puts the magnetic metals Cr, Fe and Co too low in energy beside many of their compounds, so one that has been made can seem unstable, most of all where that element is among its competing phases.", "r²SCAN can give a metal moments that are too large, or that the real one lacks, and can choose the wrong order."], "caution": "The crystal's structure or ground state is in some doubt; see the notes after the results.", "structure": {"cell": {"a": 3.873, "b": 5.769, "c": 9.031}, "sites": [["La", "4i", 0, 0, 0.3033], ["Fe", "2b", 0, 0.5, 0.5], ["Co", "4g", 0, 0.2403, 0]], "relaxed_in": "r²SCAN", "starting_structure": "a calculated one from the Alexandria database"}, "values": {"mean_charges_e": {"La": 1.1, "Fe": -0.34, "Co": -0.94}, "mean_basin_volumes_Å3": {"La": 22.9, "Fe": 17.7, "Co": 18.6}}, "ground_state": {"method": "r²SCAN", "program": "our DFT code", "energy_above_hull_meV_per_atom": 202, "magnetic_order": "antiferromagnetic"}, "notes_on_the_results": {"notes": ["The remaining notes are on the crystal's structure and ground state.", "In its magnetic order, a distortion strains the crystal by up to 1.7% and shifts atoms by up to 0.01 Å, which is averaged out in the structure that is given."]}, "run_times": {"this_property": ["Our DFT code, r²SCAN single point with Bader charges (10 atoms, 480 k-points, spin-polarised): 60 s on 16 vCPUs (AMD EPYC)."]}}